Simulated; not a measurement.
{"material": "amorphous Zr₈₃W₁₇ oxide", "nominal_atomic_percent": {"O": 68.45, "W": 5.36, "Zr": 26.18}, "how_its_cells_were_made": "The learned potential PET-MAD-S 1.6 cooled 6 melts of about 99 atoms (starting temperature 3300 to 4000 K) at 73 to 88 K/ps, with its pressure corrected to DFT's, to 45% of their starting temperature, and then to 300 K in a few ps. VASP, in r²SCAN+rVV10 without spin, then relaxed each glass's atoms and volume at 0 K. Springs kept the hot anions from pairing. So fast a quench leaves more disorder than a real glass has, and the composition may really crystallise or unmix.", "cells": 6, "density": {"method": "The volume that VASP's r²SCAN+rVV10 gave after the learned potential's quench.", "known_error": "It was 4% from the measured density (root mean square) in 45 oxide glasses and dense films.", "g_per_cm3": 5.73}, "thermal_conductivity": {"method": "Calculated by the harmonic theory of Allen and Feldman, in r²SCAN+rVV10 without spin, by our plane-wave PAW DFT code. That relaxed each cell's atoms again at its volume, to 0.003 eV/Å, and found its force constants by perturbation theory, at 500 eV and Γ. They were interpolated to 4×4×4 wavevectors, with the long-ranged forces of the Born charges. A mode's diffusivity sums its couplings to the others by the heat flux, and we gave that sum's delta function a Gaussian's standard deviation of 1.1 meV, which is four spacings of the lower half of the modes. The modes have Bose–Einstein statistics, and the structure is frozen at every temperature. Anharmonicity, the long free paths of sound waves, any electrons' heat and a film's interfaces are left out.", "known_error": "It usually reads low, and it failed its check on films. For about 55 bulk oxide glasses at room temperature, it gave a median 0.8 of the measured value, and 0.65 to 1.1 for eight in ten. About a quarter of those were measured as diffusivities, which we multiplied by our own heat capacities. For 19 oxide and nitride films the median was 0.8 too, but that range was 0.5 to 1.6, and it predicted the changes between one laboratory's films no better than assuming none. In–Zn and In–Ga–Zn oxides read 0.45 to 0.75, and no oxide of Hf or Zr could be checked. Other temperatures are nearly unchecked, and the cold values can be much lower still, as Si₃N₄'s was at 100 K.", "numerical_tests": "In tests on three to fourteen oxide cells each, other k-points, a higher cutoff or HSE06 moved the value at 300 K by under 2%. Twice the atoms moved Al₂O₃'s by 2%, and SiO₂'s by −1 ± 8%. VASP's force constants, with our own sum, agreed within 3% in two cells.", "cautions": ["Some of these results are doubtful; see the notes after them."], "at_300_k_w_per_m_k": 0.907, "its_standard_error_over_the_cells": 0.02, "by_cell_at_300_k_w_per_m_k": {"1": 0.994, "2": 0.847, "3": 0.945, "4": 0.874, "5": 0.939, "6": 0.846}, "thermal_diffusivity_at_300_k_mm2_per_s": 0.378, "by_temperature_w_per_m_k": {"100 K": 0.441, "150 K": 0.621, "200 K": 0.75, "250 K": 0.842, "300 K": 0.907, "400 K": 0.989, "500 K": 1.04, "600 K": 1.06}, "notes_on_the_results": {"cautions": ["In cells 3 and 6, some interpolated modes away from Γ are imaginary, and are left out.", "In cell 3, halving or doubling the Gaussian changes the value at 100 K by 11%."]}}, "minimum_thermal_conductivity": {"method": "Cahill and Pohl's formula, for comparison, with the speeds of sound from Voigt's averages of VASP's r²SCAN+rVV10 elastic constants. For those a learned potential proposed how the ions follow a strain.", "known_error": "For about 75 oxides and nitrides, the value at 300 K was a median 1.0 times the measured one, and 0.7 to 1.6 for eight in ten. Such cells' Young's moduli average about a fifth under the measured ones, so the speeds are probably a tenth low.", "longitudinal_and_transverse_speeds_km_per_s": [5.42, 2.81], "at_300_k_w_per_m_k": 0.98, "at_high_temperature_w_per_m_k": 1.1}, "thermodynamics": {"method": "Our harmonic sums over the same r²SCAN+rVV10 modes of our DFT code, at constant volume.", "known_error": "They weren't checked against measurements. They leave out anharmonicity, expansion, the glass transition and the configurational entropy.", "heat_capacity_j_per_g_k": {"100 K": 0.167, "150 K": 0.258, "200 K": 0.329, "250 K": 0.381, "300 K": 0.419, "400 K": 0.468, "500 K": 0.496, "600 K": 0.513}, "vibrational_entropy_at_300_k_j_per_k_and_mole_of_atoms": 19.2, "zero_point_energy_mev_per_atom": 69.7}, "vibrations": {"method": "Our sums over the same harmonic r²SCAN+rVV10 modes and Allen–Feldman diffusivities of our DFT code, with the cells pooled. A participation ratio is 1 where all atoms share a mode's energy equally.", "known_error": "They weren't checked against measurements. In four cells of various glasses, VASP's wavenumbers agreed within about 5 cm⁻¹ (root mean square). So small a cell describes the lowest band poorly, and overstates a localised mode's participation ratio.", "columns": ["per cent of the modes", "their mean diffusivity in mm²/s", "per cent of the conductivity at 300 K", "their mean participation ratio at Γ", "per cent of the infrared intensity at Γ, by the Born charges of every cell"], "by_wavenumber_per_cm": {"0 to 100": [7.7, 0.65, 17.6, 0.25, 0.9], "100 to 200": [17.6, 0.443, 26.2, 0.35, 4.5], "200 to 300": [18.0, 0.376, 21.2, 0.42, 16.2], "300 to 400": [15.7, 0.302, 13.3, 0.42, 24.9], "400 to 500": [14.3, 0.277, 9.6, 0.34, 20.6], "500 to 600": [10.4, 0.268, 5.7, 0.27, 13.2], "600 to 700": [6.3, 0.341, 3.6, 0.25, 7.9], "700 to 800": [5.3, 0.294, 2.1, 0.22, 6.3], "800 to 900": [2.9, 0.224, 0.7, 0.12, 4.0], "900 to 1000": [1.7, 0.057, 0.1, 0.04, 1.6], "1000 to 1100": [0.1, 0.002, 0.0, 0.03, 0.1]}}, "dielectric_response": {"method": "Perturbation theory in r²SCAN+rVV10 by our DFT code, on a shifted 2×2×2 mesh, with the ions' part from the harmonic modes at Γ. One soft mode can dominate that part in a cell, so these are medians over every cell.", "known_error": "These weren't themselves checked against measurements. In 356 oxide cells both constants were a median 2% above those of a method in VASP, whose static constant erred by about 25% against measured oxides. That one was 1.6 to 1.8 times too high for five of nine films with much La or Zr, and only 0.4 to 0.6 of the four highest measured constants, those of Nb₂O₅, SrTa₂O₆, LaLuO₃ and a bismuth borate.", "electronic_dielectric_constant": 4.56, "static_dielectric_constant": 22.9, "mean_born_charges_e": {"O": -2.5, "W": 6.11, "Zr": 5.28}}, "run_times": ["r²SCAN+rVV10 relaxation, perturbation theory with a field and Allen–Feldman sums in our DFT code, 6 runs (98 to 102 atoms): 470 to 579 s each on 16 vCPUs (AMD EPYC)."]}